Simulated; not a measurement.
{"formula": "Cs2La2CeO6", "space_group": "C2/m", "property": "refractive index and optical absorption", "method": {"name": "r²SCAN by independent particles, moved to HSE06's gap, without excitons, local fields, phonons or spin–orbit coupling", "program": "dft", "known_error": "In our tests on 54 crystals with direct gaps over 1.2 eV, it missed the refractive index measured below the gap by 3% on average, while Abbe numbers were about a quarter too high, and absorption near the edge was often only half the measured."}, "notes": ["The onsets share the error of HSE06's gap. In our three tests on gaps that end in an empty f level, HSE06 without spin–orbit coupling lay 0 to 1.1 eV above the measured optical gap.", "Coordinates of k are in the reciprocal axes of the conventional cell.", "The remaining notes are on the crystal's structure and ground state.", "The gap in r²SCAN is typically 20 to 30% too narrow, by our tests."], "caution": "Some of these results are doubtful; see the notes after them.", "values": {"refractive_index_at_long_wavelengths": 1.83, "electronic_permittivity": 3.34, "refractive_index_at_589_nm": 1.86, "refractive_index_at_589_nm_by_polarisation": {"perpendicular to the ab plane": 1.78, "along a": 1.91, "along b": 1.91}, "birefringence_at_long_wavelengths": 0.117, "birefringence_at_589_nm": 0.128, "abbe_number": 33, "onset_of_direct_absorption_at_1_per_μm_eV": 4.5, "onset_above_band_gap_eV": 0.21, "onset_of_direct_absorption_at_10_per_μm_eV": 4.68, "direct_absorption_at_589_nm_per_μm": 0, "efficiency_of_an_ideal_solar_cell_0.5_μm_thick_by_direct_absorption_percent": 0.0}, "structure": {"cell": {"a": 6.405, "b": 11.031, "c": 7.265, "beta": 106.5}, "sites": [["Cs", "4g", 0, 0.167, 0], ["La", "4h", 0, 0.3344, 0.5], ["Ce", "2c", 0, 0, 0.5], ["O", "4i", 0.2545, 0, 0.3415], ["O", "8j", 0.2052, 0.1613, 0.6563]], "relaxed_in": "r²SCAN", "starting_structure": "a calculated one from the Alexandria database"}, "ground_state": {"method": "r²SCAN", "program": "dft", "energy_above_hull_meV_per_atom": 23, "magnetic_order": "none"}, "notes_on_the_results": {"notes": ["Every transition is moved up by 1.63 eV, which makes the least direct gap 4.33 eV, as in HSE06. The band gap in HSE06 is 4.29 eV, and without phonons nothing is absorbed between the two.", "The transition across r²SCAN's least direct gap, at the zone-boundary point k = (0, 1, 0), is forbidden or nearly so: its Kane energy 2|p|²/m is under 0.01 eV. No transition at that point up to 3.0 eV higher has a mean Kane energy of 1 eV.", "Some polarisation reaches 1 per μm at 4.47 eV, and at 4.61 eV all of them do, a spread of 0.14 eV. The first polarisation lies along b and the last at 7° from c, 90° apart. In between, the strongest absorption falls back to 1.2 per μm, at 4.53 eV.", "Up to 11 eV, the mean ε₂, smoothed by 0.1 eV, has peaks of 1.4 at 5.5 eV, 2.3 at 6.8 eV and 3.8 at 10.3 eV.", "r²SCAN misplaces the f levels of La and Ce, so the transitions from or to them are unreliable.", "Spin–orbit coupling, which is left out, narrows the least direct gap by 0.16 eV, and may move the onsets by as much."]}, "run_times": {"this_property": ["HSE06 single point with band energies (11 atoms, 36 k-points, bands at 5 k-points): 67 s on 16 vCPUs (AMD EPYC).", "r²SCAN single point with independent-particle optics (11 atoms, 84 k-points, 127 bands, k·p interpolation between the k-points): 1.8 min on 4 vCPUs (Intel Xeon).", "r²SCAN single point with independent-particle optics (11 atoms, 84 k-points, 1 k-point for the optics, 58 empty bands): 36 s on 4 vCPUs (Intel Xeon).", "Together these used 27 vCPU-minutes."]}}